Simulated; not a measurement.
{"material": "a (100) superlattice of rutile TiO₂ and SiO₂, with 3 and 3 planes of cations in turn, stress-free", "wanted": "its permittivity, soft modes and gap, as a capacitor's dielectric", "series": ["a (100) superlattice of rutile TiO₂ and another oxide, with 3 and 3 planes of cations in turn, stress-free: that oxide changes", "a (hkl) superlattice of rutile TiO₂ and SiO₂, with 3 and 3 planes of cations in turn, stress-free: the layers' plane changes", "a (100) superlattice of rutile TiO₂ and SiO₂, stress-free: the number of planes of each changes"], "method": "Plane-wave PAW DFT in VASP 6.6.1 (a patched build, r10), at 0 K and without spin, in a neutral periodic cell, Ti₆Si₆O₂₄. It has a cutoff of 600 eV, mostly the GW potentials, a correction for Pulay stress, and 18 k-points, moved a quarter of a step off Γ. The learned potential PET-MAD searched for distortions from 34 shaken starts, and PBEsol relaxed its lowest minimum. Each functional relaxed the atoms and the lattice itself, and went on downhill wherever a vibration at Γ was unstable, alone or with a strain, whose stiffness was taken from the learned potential. So only distortions with this cell's period were tried. Force constants are by central differences: along all 105 directions in PBEsol, and along the soft and polar ones (10 in r²SCAN+rVV10 and 10 in the LDA) in the others, with PBEsol's between the rest. Optical permittivities and Born charges are by perturbation theory, which VASP doesn't have for meta-GGAs. So each permittivity that is labelled r²SCAN+rVV10 has that functional's structure and forces, but PBEsol's optical part and Born charges on that structure. For fields of 1 MV/cm, the atoms are relaxed at fixed strain under the field's forces on their zero-field Born charges, with the symmetry that the field leaves. Gaps are on a finer mesh through Γ. A hybrid's is for the r²SCAN+rVV10 structure, as PBEsol's gap there plus the hybrid's change from it on a coarse mesh. The dielectric-dependent hybrid is PBE0 with its share of exact exchange set to 1 over PBEsol's mean optical permittivity there.", "definitions": "Permittivities are relative and at fixed strain, for one domain with classical ions at 0 K, and have no part from moving walls, hopping defects or carriers. a, b and c are the conventional axes of the ideal rutile structure, as this cell deforms them. Where it shears them, values along a, b and c are along the three perpendicular directions that lie nearest to them. A mean is a third of the trace. A numerical range is for every force constant being 0.1 eV/Å² stiffer or softer, and a permittivity is given as over a value where a direction that carries a dipole is too flat to resolve. The permittivity between two fields is the change in electric displacement over the change in field, each applied to the relaxed cell. An axis's soft mode is the lowest transverse vibration that gives at least a tenth of the ions' permittivity along it, or else the one that gives most. Where several give about a tenth, a slight change in the forces can change which that is. A negative frequency is an imaginary one. A polar distortion is one that allows a polarisation which the ions on their ideal sites wouldn't, and may be only a dopant's off-centring. Shifts are from the nearest ideal sites, less the anions' mean shift. Their polarisation has no part from the electrons, and includes that of the atoms that move around a dopant or vacancy, which isn't ferroelectricity. Space groups hold within 0.012 Å, and coordinations are Hoppe's effective ones. A cell's framework is the bonds of the cations on Ti's sites, up to 1.3 times each one's mean length. The cell counts as its phase while it keeps most of the ideal framework's bonds, gains few others, and keeps roughly its shape, so it may be tilted, distorted, or rebuilt around a dopant.", "known_errors": ["Against measurements, where the first method is judged by marks that were set beforehand. In these checks alone, a cell with any polar distortion counts as having a 1/ε of 0, since none of the measured crystals is ferroelectric.", "1/ε of rutile, anatase, SnO₂ and GeO₂ at room temperature, in r²SCAN+rVV10, PBEsol and the LDA: 7 values are off by a mean 27%, 31% and 21%, or with signs −23%, −31% and −19% (mark 20%). That misses.", "1/ε of rutile, titanates and BaZrO₃ under 50 K, in r²SCAN+rVV10, PBEsol and the LDA: 6 values are off by a mean 32%, 49% and 31%, or with signs −27%, −49% and −2.7% (mark 20%). That misses.", "1/ε between undoped oxides or their axes, in r²SCAN+rVV10, PBEsol and the LDA: 20 changes are off by 23%, 24% and 26% of their mean size (mark 50%); the sign is right in 20, 20 and 20 of 20 (mark 80%). That passes. Scored again afterwards, with each polar cell's own permittivity: 20 changes are off by 24%, 26% and 26% of their mean size; the sign is right in 20, 19 and 20 of 20.", "SrTiO₃'s permittivity between ±1 MV/cm at room temperature, from a fit that is probably extrapolated, and which of two directions in rutile a field lowers more, in r²SCAN+rVV10, PBEsol and the LDA: 1 value is off by 39%, 54% and 17%, or with signs 39%, 54% and 17% (mark 30%); the sign is right in 1, 1 and 1 of 1 (mark 100%). That misses.", "Undoped oxides' soft modes at room temperature, in r²SCAN+rVV10, PBEsol and the LDA: 11 values are off by a mean 17%, 27% and 15%, or with signs −14%, −27% and −9% (mark 15%). That misses.", "Undoped oxides' lattice constants at room temperature, in r²SCAN+rVV10, PBEsol and the LDA: 12 values are off by a mean 0.2%, 0.3% and 1.2%, or with signs −0.2%, −0.3% and −1.2% (mark 0.5%). That passes.", "Undoped oxides' optical permittivity, which for the first method is PBEsol's on its structure, in r²SCAN+rVV10, PBEsol and the LDA: 7 values are off by a mean 15%, 16% and 15%, or with signs 15%, 16% and 15% (mark 10%). That misses.", "Undoped oxides' gaps, mostly optical ones, in HSE06, the dielectric-dependent hybrid, r²SCAN+rVV10, PBEsol and the LDA: 18 values are off by a mean 8%, 6%, 29%, 42% and 40%, or with signs −2.6%, 3.0%, −29%, −42% and −40% (mark 10%); 11 changes are off by 38%, 20%, 38%, 48% and 43% of their mean size (mark 50%); the sign is right in 10, 11, 10, 9 and 10 of 11 (mark 80%). That passes.", "No superlattice has a check against measurements.", "Undoped rutile TiO₂ is much too soft here. Its permittivity in r²SCAN+rVV10 is about 270 along a and 440 along c, against a measured 90 and 167 at room temperature, and 115 and 251 at 4 K (Samara and Peercy). So it probably turns polar too readily with strain or dopants. In PBEsol even the stress-free crystal distorts, by its vibration at (½, ½, ¼), which the real one doesn't.", "A ferroelectric cell's permittivity is that of one frozen domain. So a dopant or strain that makes it more polar can lower it here, and yet raise it at room temperature, by bringing the Curie point nearer. No such permittivity has a check against measurements.", "A finer k-mesh moved a soft mode's force constant by up to 0.1 eV/Å² in rutile, anatase and SrTiO₃, which is about 3% of a permittivity of 100, and 30% of one of 1,000. Equivalent axes can differ by as much. Four cases were repeated whole on finer meshes, which moved their gaps by under 1%.", "In the first 63 repeats in Quantum ESPRESSO, with other potentials, PBEsol's 1/ε differed by a median 3%. Soft crystals differed more: KTaO₃'s permittivity was about 330 here and 2,500 there, and BaO's 109 and 75.", "The learned potential slightly favours polar forms. Of the first 135 cells that were searched again from another seed, two ended lower, by 1 and 4 meV per formula unit. "], "static_permittivity_normal_to_the_layers": {"r²SCAN+rVV10": 22.9, "PBEsol": 23.9, "LDA": 22.1}, "static_permittivity_along_a_b_c": {"r²SCAN+rVV10": [22.9, 30.3, 75.5], "PBEsol": [23.9, 32.8, 107], "LDA": [22.1, 29.5, 79.3]}, "mean_static_permittivity": {"r²SCAN+rVV10": 42.9, "PBEsol": 54.4, "LDA": 43.7}, "principal_static_permittivities": {"r²SCAN+rVV10": [21.9, 31.3, 75.5], "PBEsol": [23.0, 33.7, 107], "LDA": [21.3, 30.3, 79.3]}, "optical_permittivity_along_a_b_c": {"PBEsol on the r²SCAN+rVV10 structure": [5.08, 5.28, 6.56], "PBEsol": [5.07, 5.27, 6.56], "LDA": [5.05, 5.3, 6.55]}, "normal to the layers": {"static_permittivity's_numerical_range": {"r²SCAN+rVV10": [22.8, 23.1], "PBEsol": [23.7, 24.1], "LDA": [22.0, 22.2]}, "permittivity_between_fields_of_±1_MV_per_cm": {"r²SCAN+rVV10": 22.9, "PBEsol": 23.9, "LDA": 22.1}, "polarisation_gained_in_each_field_uC_per_cm2": {"r²SCAN+rVV10": [1.94, 1.94], "PBEsol": [2.03, 2.03], "LDA": [1.87, 1.87]}, "energy_stored_in_each_field_J_per_cm3": {"r²SCAN+rVV10": [0.97, 0.97], "PBEsol": [1.01, 1.01], "LDA": [0.94, 0.94]}}, "soft_mode_along_a_b_c_per_cm": {"r²SCAN+rVV10": [330, 222, 122], "PBEsol": [317, 212, 110], "LDA": [329, 222, 121]}, "its_share_of_the_ions'_permittivity": {"r²SCAN+rVV10": [0.63, 0.26, 0.23], "PBEsol": [0.63, 0.3, 0.36], "LDA": [0.58, 0.22, 0.23]}, "the_cell's_lowest_and_highest_optical_vibration_per_cm": {"PBEsol": [105, 900]}, "gap_eV": {"r²SCAN+rVV10": 1.86, "PBEsol": 1.46, "LDA": 1.44, "HSE06": 3.1, "dielectric-dependent hybrid": 3.14}, "dielectric-dependent_hybrid's_share_of_exact_exchange": 0.177, "space_group": {"r²SCAN+rVV10": "P2/m", "PBEsol": "P2/m", "LDA": "P2/m"}, "a_b_c_A": {"r²SCAN+rVV10": [4.447, 4.329, 2.805], "PBEsol": [4.459, 4.347, 2.805], "LDA": [4.424, 4.31, 2.789]}, "angles_deg": {"r²SCAN+rVV10": [90.0, 90.0, 89.8], "PBEsol": [90.0, 90.0, 89.8], "LDA": [90.0, 90.0, 89.8]}, "volume_per_formula_unit_A3": {"r²SCAN+rVV10": 27.0, "PBEsol": 27.18, "LDA": 26.59}, "mean_polar_shift_of_Ti_along_a_b_c_A": {"r²SCAN+rVV10": [0.0, 0.0, 0.0], "PBEsol": [0.0, 0.0, 0.0], "LDA": [0.0, 0.0, 0.0]}, "what_explains_them_in_r²SCAN+rVV10": {"by_element": {"Ti": {"mean_bond_A": 1.928, "shortest_bond_A": 1.888, "coordination": 5.9, "largest_shift_A": 0.22, "mean_PBEsol_born_charge_along_a_b_c_e": [4.33, 5.12, 7.61]}, "Si": {"mean_bond_A": 1.806, "shortest_bond_A": 1.783, "coordination": 6.0, "largest_shift_A": 0.21, "mean_PBEsol_born_charge_along_a_b_c_e": [5.19, 4.25, 4.18]}, "O": {"largest_shift_A": 0.28, "mean_PBEsol_born_charge_along_a_b_c_e": [-2.38, -2.34, -2.95]}}, "framework's_bonds": {"ideal": 72, "lost": 0, "new": 0}, "valence_edge": {"over_the_mean_potential_at_the_oxygen_cores_eV": 123.22, "elements'_shares": {"O": 0.99}}, "conduction_edge": {"over_the_mean_potential_at_the_oxygen_cores_eV": 125.08, "elements'_shares": {"Ti": 0.88, "O": 0.1}}}, "changes": {"from": "rutile TiO₂, stress-free", "1000 over the mean static permittivity": {"r²SCAN+rVV10": 20.2, "PBEsol": 16.3, "LDA": 18.8, "methods_agree_on_the_sign": "yes"}, "the gap, in eV": {"r²SCAN+rVV10": -0.35, "PBEsol": -0.41, "LDA": -0.4, "HSE06": -0.3, "dielectric-dependent hybrid": 0.14, "methods_agree_on_the_sign": "no"}}, "r²SCAN+rVV10_structure": {"cell_A": [[0.009, 4.329, 0.0], [0.0, 0.0, 5.611], [13.342, 0.027, 0.0]], "fractional_positions": {"Ti": "0.9962 0.0000 0.9837; 0.5000 0.2500 0.1667; 0.9962 0.5000 0.9837; 0.5000 0.7500 0.1667; 0.0038 0.0000 0.3496; 0.0038 0.5000 0.3496", "Si": "0.4983 0.2500 0.5154; 0.4983 0.7500 0.5154; 0.0000 0.0000 0.6667; 0.5017 0.2500 0.8179; 0.0000 0.5000 0.6667; 0.5017 0.7500 0.8179", "O": "0.2808 0.0000 0.1017; 0.7192 0.0000 0.2316; 0.7858 0.2500 0.0497; 0.2142 0.2500 0.2836; 0.2808 0.5000 0.1017; 0.7192 0.5000 0.2316; 0.7858 0.7500 0.0497; 0.2142 0.7500 0.2836; 0.3142 0.0000 0.4560; 0.6927 0.0000 0.5761; 0.7790 0.2500 0.4173; 0.1882 0.2500 0.6055; 0.3142 0.5000 0.4560; 0.6927 0.5000 0.5761; 0.7790 0.7500 0.4173; 0.1882 0.7500 0.6055; 0.3073 0.0000 0.7573; 0.6858 0.0000 0.8774; 0.8118 0.2500 0.7278; 0.2210 0.2500 0.9161; 0.3073 0.5000 0.7573; 0.6858 0.5000 0.8774; 0.8118 0.7500 0.7278; 0.2210 0.7500 0.9161"}}, "run_times": ["a search with the learned potential PET-MAD (36 atoms): 154 s on 16 vCPUs (Intel Xeon).", "PBEsol relaxation in VASP, 2 runs (36 atoms): 237 to 1,038 s each on 32 vCPUs (AMD EPYC).", "PBEsol forces on displaced atoms in VASP, 4 runs (36 atoms): 719 to 1,409 s each on 32 vCPUs (AMD EPYC, Intel Xeon).", "r²SCAN+rVV10 relaxation in VASP (36 atoms): 921 s on 32 vCPUs (AMD EPYC).", "PBEsol permittivity and Born charges by perturbation theory in VASP, 2 runs (36 atoms): 1,324 to 1,634 s each on 32 vCPUs (AMD EPYC).", "r²SCAN+rVV10 forces on displaced atoms in VASP, 4 runs (36 atoms): 779 to 1,014 s each on 32 vCPUs (AMD EPYC, Intel Xeon).", "r²SCAN+rVV10 relaxation under constant forces in VASP (36 atoms): 1,033 s on 32 vCPUs (AMD EPYC).", "r²SCAN+rVV10 levels on a fine mesh in VASP (36 atoms): 320 s on 32 vCPUs (AMD EPYC).", "PBEsol relaxation under constant forces in VASP (36 atoms): 172 s on 32 vCPUs (Intel Xeon).", "PBEsol levels on a fine mesh in VASP, 2 runs (36 atoms): 221 to 257 s each on 32 vCPUs (AMD EPYC).", "LDA relaxation in VASP (36 atoms): 367 s on 32 vCPUs (Intel Xeon).", "LDA forces on displaced atoms in VASP, 2 runs (36 atoms): 272 to 1,407 s each on 32 vCPUs (AMD EPYC).", "LDA permittivity and Born charges by perturbation theory in VASP (36 atoms): 1,078 s on 32 vCPUs (AMD EPYC).", "LDA relaxation under constant forces in VASP (36 atoms): 419 s on 32 vCPUs (AMD EPYC).", "LDA levels on a fine mesh in VASP (36 atoms): 152 s on 32 vCPUs (Intel Xeon).", "HSE06 single point in VASP (36 atoms): 1,286 s on 32 vCPUs (AMD EPYC).", "dielectric-dependent hybrid single point in VASP (36 atoms): 1,135 s on 32 vCPUs (AMD EPYC)."]}